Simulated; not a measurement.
{"formula": "K2PbBeBr6", "space_group": "R3", "property": "relaxed structure and formation energy", "method": {"name": "r²SCAN+rVV10", "program": "dft"}, "notes": ["A learned potential took the relaxation's first steps, and DFT finished it. No distortion of lower symmetry was looked for, except any that an order of spins or orbitals brings, so the crystal may be unstable against one.", "The values with spin–orbit coupling rest on a further run, with no atom moved. All the others leave it out. In our tests on four compounds of Pb, formation energies lay 0.12 eV per atom below measured enthalpies on average without the coupling, and 0.03 below with it.", "The hull is built from a list of measured and predicted phases of these elements, in the same method. Most of those were relaxed by a learned potential and then loosely by DFT, which in a few left the potential's cell as it was.", "Without spin–orbit coupling, which lowers free atoms of Tl, Pb, Bi and Po, the cohesive energy is too high.", "A label such as K1 counts that element's sites, in the structure's order.", "The formation energy is relative to bcc K, fcc Pb, hcp Be and solid Br₂.", "Our list of phases has no other structure of this formula, so none was compared.", "Without spin–orbit coupling, the gap in r²SCAN+rVV10 of a halide of Tl or Pb is typically about 10% too narrow.", "With spin–orbit coupling a gap in r²SCAN+rVV10 is usually too narrow, so it needn't be nearer the real one than the gap without."], "values": {"formation_energy_eV_per_atom": -1.38, "energy_above_hull_meV_per_atom": 104, "cohesive_energy_eV_per_atom": 3.15, "band_gap_eV": 4.16, "gap_is_direct": false, "least_direct_gap_eV": 4.26, "density_g_per_cm3": 3.61, "volume_Å3_per_atom": 35.63, "magnetic_order": "none", "formation_energy_with_spin_orbit_eV_per_atom": -1.355, "band_gap_with_spin_orbit_eV": 3.68, "least_direct_gap_with_spin_orbit_eV": 3.8, "dimensions_of_bonding": 3, "is_polar": true, "nearest_neighbours_Å": {"Be–Br": 2.09, "Pb–Br": 2.78, "K–Br": 3.18}, "neighbours": {"K1": "6 Br (3 at 3.23 and 3 at 3.33 Å) [KBr₆ octahedron, angles 77 to 103°]", "K2": "6 Br (3 at 3.18 and 3 at 3.44 Å) [KBr₆ octahedron, angles 76 to 108°]", "Pb": "6 Br (3 at 2.78 and 3 at 3.45 Å) [PbBr₃ trigonal pyramid]", "Be": "3 Br at 2.09 Å [BeBr₃ trigonal plane]", "Br1": "1 Pb at 2.78 Å and 2 K at 3.18 and 3.23 Å", "Br2": "1 Be at 2.09 Å, 2 K at 3.33 and 3.44 Å and 1 Pb at 3.45 Å"}, "lowest_mixture_of_other_formulas": [{"formula": "K2BeBr4", "space_group": "P2_1/m", "share_of_atoms": 0.525, "formation_energy_eV_per_atom": -1.668, "structure_is_by_analogy": true}, {"formula": "KPb2Br5", "space_group": "P2_1/c", "share_of_atoms": 0.4, "formation_energy_eV_per_atom": -1.308, "structure_is_from": "the Materials Project"}, {"formula": "BeBr2", "space_group": "Ibam", "share_of_atoms": 0.075, "formation_energy_eV_per_atom": -1.137, "structure_is_from": "the Materials Project"}], "energy_above_that_mixture_meV_per_atom": 104}, "structure": {"cell": {"a": 7.612, "c": 21.3}, "sites": [["K", "3a", 0, 0, 0], ["K", "3a", 0, 0, 0.4934], ["Pb", "3a", 0, 0, 0.7053], ["Be", "3a", 0, 0, 0.2623], ["Br", "9b", -0.0055, 0.6079, 0.439], ["Br", "9b", 0.0389, 0.2917, 0.2654]], "relaxed_in": "r²SCAN+rVV10", "before_relaxation": {"source": "a calculated one from the Alexandria database", "space_group": "R3", "cell": {"a": 7.725, "c": 23.429}, "sites": [["K", "3a", 0, 0, 0], ["K", "3a", 0, 0, 0.4902], ["Pb", "3a", 0, 0, 0.7002], ["Be", "3a", 0, 0, 0.2613], ["Br", "9b", 0.0011, 0.6229, 0.4275], ["Br", "9b", 0.0353, 0.2874, 0.2617]]}}, "notes_on_the_results": {"notes": ["Through its 6 Br, Pb shares corners with 3 Be. Through its 3 Br, Be shares corners with 3 Pb. That count leaves out K.", "No moments survive from a start with parallel spins.", "The band gap is indirect, from the zone-boundary point k = (0, 0.5, 1) to the zone-boundary point k = (0, 0, 1.5). The least direct gap lies at the zone-boundary point k = (0, 0, 1.5). Here k is in the reciprocal axes of the conventional cell."], "on_the_method": {"known_error": "On compounds with a large volume per atom in our tests, it missed measured formation enthalpies by 0.06 eV per atom and volumes by 1.7% on average. Its competing phases and elements may have used any of our builds. Put on one zero, their energies agreed within 0.13 meV per atom in nine of ten, but about one magnetic run in fifty ended in another state."}}, "run_times": {"relaxation_and_ground_state": ["The learned potential PET-MAD, first guess at the structure, which DFT may not use (10 atoms): 14 s on 4 vCPUs (AMD EPYC).", "r²SCAN+rVV10 single point, 2 runs (10 atoms, 25 k-points): 3 s and 5 s (spin-polarised) on 4 vCPUs (AMD EPYC).", "r²SCAN+rVV10 relaxation, 2 runs (10 atoms): 6 s (3×3×3 k-mesh, 2 steps) and 10 s (25 k-points, 8 steps) on 4 vCPUs (AMD EPYC).", "r²SCAN+rVV10 relaxation (10 atoms, 5×5×5 k-mesh, 2 steps): 9 s on 16 vCPUs (Intel Xeon).", "r²SCAN+rVV10 single point with band energies, 2 runs (10 atoms, 3×3×3 k-mesh): 5 s (bands at 52 k-points) and 11 s (bands at 47 k-points) on 16 vCPUs.", "r²SCAN+rVV10+SOC single point with band energies, 2 runs (10 atoms, 25 k-points): 11 s (bands at 9 k-points) and 14 s (with a search for the band edges over many further k-points) on 16 vCPUs (Intel Xeon).", "Together these used 16 vCPU-minutes."]}}